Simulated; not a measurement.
{"formula": "NdTl3", "space_group": "Pm-3m", "property": "relaxed structure and formation energy", "method": {"name": "r²SCAN", "program": "our DFT code", "known_error": "On compounds of trivalent lanthanides with 4f in the core in our tests, it missed measured volumes by 1.5% and five formation enthalpies by 0.1 eV per atom on average. Its competing phases and elements may have used one too. Put on one zero, their energies agreed within 0.13 meV per atom in nine of ten, but about one magnetic run in fifty ended in another state."}, "notes": ["A learned potential took the relaxation's first steps, and DFT finished it. No distortion of lower symmetry was looked for, except any that an order of spins or orbitals brings, so the crystal may be unstable against one.", "The values with spin–orbit coupling rest on a further run, with no atom moved. All the others leave it out. In our tests on six compounds, our DFT code and VASP differed by 0.01 eV per atom on average in the coupling's effect on the formation energy. The coupling's change in the states at the Fermi level is from a coarse mesh of k-points, which in our tests left it up to 0.06 per eV per atom off.", "The hull is built from a list of measured and predicted phases of these elements, in the same method. Most of those were relaxed by a learned potential and then loosely by DFT, which in a few left the potential's cell as it was.", "The states at the Fermi level are averaged over about 0.1 eV.", "The formation energy is relative to double hcp Nd and hcp Tl.", "Nd is calculated as trivalent, with its 4f electrons held in the core, so their moment and levels are left out. Its PAW file is pslibrary's, regenerated with an added f projector that was set by agreement with VASP.", "Holding 4f in the core leaves false steps in formation energy from one lanthanide to the next. The energy above the hull mostly cancels these steps. A frozen 4f shell overstates the lanthanides' contraction. In our r²SCAN tests against measured cells, insulators' volumes were typically 2% too large with Pr or Nd and 1 to 2% too small with Dy to Tm, against 0.5% too large with Y, La or Lu.", "Its values with spin–orbit coupling are our DFT code's without it, plus the changes that VASP finds in r²SCAN, since our DFT code can't add it with our PAW files that hold 4f electrons in the core."], "structure": {"cell": {"a": 4.796}, "sites": [["Nd", "1a", 0, 0, 0], ["Tl", "3c", 0, 0.5, 0.5]], "relaxed_in": "r²SCAN", "before_relaxation": {"source": "a measured one from the Crystallography Open Database", "space_group": "Pm-3m", "cell": {"a": 4.737}, "sites": [["Nd", "1a", 0, 0, 0], ["Tl", "3c", 0, 0.5, 0.5]]}}, "values": {"formation_energy_eV_per_atom": -0.392, "energy_above_hull_meV_per_atom": 0, "band_gap_eV": 0.0, "states_at_fermi_level_per_eV_per_atom": 0.47, "unenhanced_sommerfeld_coefficient_mJ_per_K2_per_mol_of_atoms": 1.11, "density_g_per_cm3": 11.4, "volume_Å3_per_atom": 27.59, "magnetic_order_without_4f_moments": "none", "formation_energy_with_spin_orbit_eV_per_atom": -0.42, "band_gap_with_spin_orbit_eV": 0.0, "states_at_fermi_level_with_spin_orbit_per_eV_per_atom": 0.58, "dimensions_of_bonding": 3, "is_polar": false, "nearest_neighbours_Å": {"Nd–Tl": 3.39}, "neighbours": {"Nd": "12 Tl at 3.39 Å [cuboctahedron]", "Tl": "4 Nd at 3.39 Å and 8 Tl at 3.39 Å [cuboctahedron]"}, "lowest_mixture_of_other_formulas": [{"formula": "Nd3Tl5", "space_group": "Cmcm", "share_of_atoms": 0.667, "formation_energy_eV_per_atom": -0.501, "structure_is_from": "the Materials Project"}, {"formula": "Tl", "share_of_atoms": 0.333}], "energy_above_that_mixture_meV_per_atom": -58}, "measured": ["Measured at an unlisted temperature: a = 4.737 Å (Delfino et al., Journal of the Less-Common Metals 59, 69, 1978; COD 1523452). The relaxed volume is 3.8% larger.", "Measured: formation enthalpy -39.82 kcal/mol (AuCu3 type, 298 K, DTA).", "Measured: formation enthalpy -39.82 kcal/mol, or -0.4317 eV/atom (AuCu3 type, 298 K, DTA).", "Measured: volume 26.57 Å³/atom (diffraction)."], "notes_on_the_results": {"notes": ["Learned potentials relaxed some other structures of this formula and put them higher, and DFT didn't calculate them. The nearest is in space group P6_3/mmc, and is estimated to lie about 60 meV per atom higher.", "The relaxed crystal is itself among the listed phases, one from the Materials Project, and the Materials Project or the COD lists a sample in its space group.", "No lower state came from starting with parallel or opposed spins."]}, "run_times": {"relaxation_and_ground_state": ["The learned potential PET-OMat, first guess at the structure, which DFT may not use (4 atoms): 8 s on 4 vCPUs (AMD EPYC).", "Our DFT code, r²SCAN single point, 8 runs: from 6 s (4 atoms, 500 k-points, spin-polarised, light settings) to 12 s (8 atoms, 216 k-points, spin-polarised, light settings) on 4 vCPUs (AMD EPYC), summing to 63 s.", "Our DFT code, r²SCAN relaxation, 2 runs (4 atoms, 4 steps): 6 s (500 k-points) and 14 s (2,048 k-points) on 4 vCPUs (AMD EPYC).", "Our DFT code, r²SCAN single point with band energies (4 atoms, 500 k-points, bands at 85 k-points): 10 s on 4 vCPUs (AMD EPYC)."]}}